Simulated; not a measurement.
{"formula": "CuSnBr3", "space_group": "C2/m", "property": "effective masses", "method": {"name": "r²SCAN+rVV10 without spin–orbit coupling or phonons, as the bare bands' conductivity masses, averaged over each edge's carriers at 300 K", "program": "The DFT code and BoltzTraP2 26.3.1", "known_error": "We have no test on bands as narrow as its holes', whose masses depend strongly on the functional, and whose real carriers often hop as small polarons, while in our tests the electrons' masses of 12 semiconductors were 8% off HSE06's."}, "notes": ["A carrier's mass is the harmonic mean over directions.", "The distance to the next band is the least at one k-point, among the states within 0.1 eV of the edge.", "Spin–orbit coupling on its heavy atoms can change the masses markedly.", "Coordinates of k are in the reciprocal axes of the conventional cell.", "The remaining notes are on the crystal's structure and ground state.", "r²SCAN binds monovalent Cu in halides too weakly against divalent Cu and the metal, by 0.3 to 0.5 eV for each Cu atom in our tests against measurement. So it makes the real CuCl, CuBr and CuI unstable, and halides with less Cu too stable.", "r²SCAN+rVV10 puts Cu's and Ag's filled d levels too high, so such a compound's gap is typically 1 to 2 eV too narrow, and can close."], "caution": "The crystal's structure or ground state is in some doubt; see the notes after the results.", "values": {"electron_mass_mₑ": 0.79, "electron_masses_by_direction_mₑ": {"at 4° from a": 0.43, "along b": 0.73, "at 4° from the normal to the ab plane": 11}, "electron_density_of_states_mass_mₑ": 1.2, "effective_density_of_conduction_states_at_300_K_per_cm3": 3.5e+19, "conduction_bottom_at": "zone-boundary point k = (1, 0, 0)", "distance_to_the_next_conduction_band_eV": 0.59, "hole_mass_mₑ": 6.5, "hole_masses_by_direction_mₑ": {"along b": 3.0, "normal to the ab plane": 14, "along a": 19}, "hole_density_of_states_mass_mₑ": 8.9, "effective_density_of_valence_states_at_300_K_per_cm3": 6.6e+20, "valence_top_at": "zone-boundary point k = (0, 0, 0.5)", "distance_to_the_next_valence_band_eV": 0.0}, "structure": {"cell": {"a": 13.066, "b": 4.148, "c": 10.509, "beta": 97.66}, "sites": [["Cu", "4i", 0.0252, 0, 0.3884], ["Sn", "4i", 0.3294, 0, 0.2002], ["Br", "4i", 0.1287, 0, 0.9708], ["Br", "4i", 0.158, 0, 0.577], ["Br", "4i", 0.4527, 0, 0.7337]], "relaxed_in": "r²SCAN+rVV10", "starting_structure": "a calculated one from the Alexandria database"}, "ground_state": {"method": "r²SCAN+rVV10", "program": "dft", "energy_above_hull_meV_per_atom": 47, "magnetic_order": "none"}, "notes_on_the_results": {"notes": ["The remaining notes are on the crystal's structure and ground state.", "The crystal's relaxation moved far from the starting structure."]}, "run_times": {"this_property": ["r²SCAN+rVV10 single point with band energies, 5 runs (10 atoms, 40 k-points): from 8 s (bands at 58 k-points) to 18 s (bands at 320 k-points) on 16 vCPUs, summing to 63 s.", "r²SCAN+rVV10 single point with band energies (10 atoms, 40 k-points, bands at 1 k-point): 9 s on 4 vCPUs (Intel Xeon).", "BoltzTraP2, band interpolation and Boltzmann transport (10 atoms, 6 bands, 482 irreducible k-points): 6 s on 4 vCPUs (AMD EPYC).", "Together these used 18 vCPU-minutes."]}}